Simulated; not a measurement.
{"formula": "MnIn2Zr2Se6", "space_group": "C2/m", "property": "band gap", "method": {"name": "HSE06, without phonons or spin–orbit coupling", "program": "dft", "known_error": "In our tests on eight chalcogenides of divalent manganese, HSE06 missed the measured gap by 0.3 eV on average, and was about 1 eV too narrow in the one oxide."}, "notes": ["Whether the gap is direct is judged in the zone of the magnetic cell, which is twice as large as the crystal's primitive cell and folds its bands.", "HSE06 can hold up moments and open a false gap in a compound that is really a metal, as many with one d electron or a mixed valence are.", "HSE06 with spin–orbit coupling isn't set up here for magnets.", "Spin–orbit coupling, which is left out, may change this gap.", "The remaining notes are on the crystal's structure and ground state.", "r²SCAN+rVV10 can choose the wrong magnetic order, or give one to a crystal that really has none."], "caution": "The crystal's structure or ground state is in some doubt; see the notes after the results.", "structure": {"cell": {"a": 6.644, "b": 11.487, "c": 7.88, "beta": 106.2}, "sites": [["Mn", "2a", 0, 0, 0], ["In", "4h", 0, 0.1661, 0.5], ["Zr", "4g", 0, 0.3326, 0], ["Se", "4i", 0.267, 0, 0.7969], ["Se", "8j", 0.2379, 0.1681, 0.2067]], "relaxed_in": "r²SCAN+rVV10", "starting_structure": "a calculated one from the Alexandria database"}, "values": {"band_gap_eV": 0.45, "gap_type": "indirect", "least_direct_gap_eV": 0.62, "band_gap_with_spin_orbit_eV": null}, "ground_state": {"method": "r²SCAN+rVV10", "program": "dft", "energy_above_hull_meV_per_atom": 49, "band_gap_eV": 0.17, "magnetic_order": "antiferromagnetic"}, "notes_on_the_results": {"notes": ["The remaining notes are on the crystal's structure and ground state.", "Calculated moments can open a gap as narrow as this crystal's in one that is really a metal, as r²SCAN's do in TaSe₂, though a real gap may also be wider."]}, "run_times": {"this_property": ["HSE06 single point with band energies, 2 runs (22 atoms, 18 k-points, bands at 7 k-points, spin-polarised): 83 to 84 s each on 32 vCPUs (AMD EPYC).", "PBEsol+U single point, 2 runs (22 atoms, 8 k-points, spin-polarised): 24 s each on 4 vCPUs (AMD EPYC).", "PBEsol+U search for the lowest filling of the orbitals (22 atoms, 8 k-points, spin-polarised, light settings): 42 s on 4 vCPUs (AMD EPYC).", "HSE06 single point with band energies (22 atoms, 18 k-points, bands at 7 k-points, spin-polarised): 14 min on 32 vCPUs (AMD EPYC).", "Together these used 8.9 vCPU-hours."]}}